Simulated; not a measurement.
{"property": "binding of a point defect to a dislocation", "host": "AlP", "host_structure": "zinc-blende", "dislocation": "30° Shockley partial", "burgers_vector": "1/6⟨112⟩, 2.24 Å long", "line": "⟨110⟩", "glide_plane": "{111}", "core": "P core", "form": "glide set, with its core atoms paired along the line", "defect": "Al vacancy", "series": ["Substitutes for Al, and its vacancy, at the 30° Shockley partial (P core) in AlP, by defect", "Al vacancy at the dislocations of AlP, by dislocation"], "definition": "The defect's energy in the perfect crystal less that at its best place found at the core, each over the same cell without it, so that a positive value means attraction. The defect is defined by the atoms added and removed, and may take any shape. The main value has the Fermi level at the middle of each method's own gap, and on each side the charge that HSE06 makes stable there, among those found. The cores' own bands keep their filling.", "cell": "A periodic cell of 576 atoms, 15.5 Å long along the line, has two straight dislocations of opposite sign, joined by a ribbon of intrinsic stacking fault. Each lies 19 Å from the nearest other, and the cell was strained to cancel its mean stress, except along the line. The two cores are chemically unlike, and can carry opposite charges, which shifts each one's electrostatic potential. One dislocation takes the defect.", "method": "Plane-wave PAW DFT in our DFT code, at 0 K, with no vibrations or spin–orbit coupling. Every run has a cutoff of 330 eV (the middle of its fade, and below the program's default for many elements) and Gaussian smearing of 0.01 eV. r²SCAN relaxed the structures, at its own lattice. The values in HSE06 and a dielectric-dependent r²SCAN hybrid (13.6% exact exchange, which is 1/ε∞ in r²SCAN) are single points on those. Each supercell's energy follows our DFT code's search for lower electronic states, magnetic ones included. The reference is a perfect supercell of 576 atoms with the same length along the line. Forces are under 0.02 eV/Å, at the k-point (¼, ¼, ¼). Charged cells have Kumagai and Oba's correction, with r²SCAN's static permittivity (a mean of 9.5), and the two cells are aligned by the potential at the atoms farthest from the cores. A charge counts only where our own test finds its carriers bound to the defect, and not spread through the cell or along a core. A carrier that only a hybrid's own relaxation would trap is missed.", "search": "At the core the learned potential PET-MAD made 67 relaxations, from unlike sites and from random leaps. At each charge of the main search another learned potential relaxed 47 starts. In 124 more in all, a neighbour had filled the vacancy. DFT relaxed 35 structures: the lowest of those and some sites picked for their strain or bonding, and at other charges its own lowest and some with a bond opened. The perfect crystal was searched likewise, with 19 in DFT.", "known_errors": "This kind of calculation missed its small check against measurements. In Si, r²SCAN binds neutral O 44% and neutral B 90% more strongly than measured, and neutral Au 53% more weakly, though measurements average over sites. A weaker check of sites, mostly against images of nitride alloys, passed with 9 of 10: in eight cases in GaN, AlN and diamond (four from one experiment) r²SCAN puts the solute on the observed side of the core, as its size alone would, and in GaN it picks the dislocation that gathers more Al, but not the one that gathers more Mg. Binding energies in other hosts, and the charge levels, are unchecked. In 15 repeats, a cell with 1.8 times the atoms changed r²SCAN's binding by 0.025 eV (3%) on average, and by up to 0.08 eV (20%) for a charged dopant in GaAs. In 5, a longer line changed it by 0.016 eV (1%) on average. In 29 random cases, two searches from different seeds, one twice as wide and neither with exchanges of atoms, gave main values within 0.05 eV in 25. For a vacancy and an interstitial in SiC they differed by 0.6 and 0.7 eV (19 and 66%). In 6 cases the energy at some charge differed by over 0.1 eV, so the other charges and the levels are less sure. On 67 bindings in 14 semiconductors, r²SCAN in VASP differed by 0.024 eV (2%) on average, and at most by 0.18 eV (43%), for Cu in InP. That leaves out five in which VASP ended in another spin state, and those in which it gave no value. In 58 tests of r²SCAN, PBEsol and RPBE on small cells, these settings gave forces within 0.5% of those at 600 eV with the default cores.", "doubts": ["A charged defect's binding here includes the electrostatic potential of a charged line, which depends on the distance to the other core, and in a real crystal on its screening.", "Some of these results are doubtful; see the notes after them."], "charge": {"at_the_core": 1, "in_the_perfect_crystal": 1}, "binding_energy_eV": {"r²SCAN": 1.44, "HSE06": 1.37, "dielectric-dependent r²SCAN hybrid": 1.5}, "agreement": "All find attraction. They span 0.13 eV, or 9% of their mean size.", "by_charge": {"+3": {"r²SCAN at the core": "changes the other dislocation's bonds, probably by passing carriers to it", "r²SCAN in the perfect crystal": "1 P at 2.32 Å from the defect's middle, 0.0 μB"}, "+2": {"r²SCAN at the core": "not calculated", "r²SCAN in the perfect crystal": "1 P + 3 Al at 2.35–2.55 Å from the defect's middle, 1.0 μB"}, "+1": {"r²SCAN at the core": "1 Al + 2 P at 2.06–2.50 Å from the defect's middle, 0.0 μB", "r²SCAN in the perfect crystal": "3 Al + 1 P at 2.11–2.41 Å from the defect's middle, 0.0 μB", "binding_eV": {"r²SCAN": 1.44, "HSE06": 1.37}}, "0": {"r²SCAN at the core": "2 Al + 2 P at 1.77–2.52 Å from the defect's middle, 1.0 μB", "r²SCAN in the perfect crystal": "4 P at 2.37–2.39 Å from the defect's middle, 3.0 μB", "binding_eV": {"r²SCAN": 1.5}}, "−1": {"r²SCAN at the core": "4 P at 2.23–2.34 Å from the defect's middle, 0.0 μB", "r²SCAN in the perfect crystal": "4 P at 2.27–2.32 Å from the defect's middle, 2.0 μB", "binding_eV": {"r²SCAN": 1.37, "HSE06": 1.58}}, "−2": {"r²SCAN at the core": "4 P at 2.32–2.39 Å from the defect's middle, 1.0 μB", "r²SCAN in the perfect crystal": "4 P at 2.22–2.42 Å from the defect's middle, 1.0 μB", "binding_eV": {"r²SCAN": 1.42, "HSE06": 1.44}}, "−3": {"r²SCAN at the core": "4 P at 2.23–2.44 Å from the defect's middle, 0.0 μB", "r²SCAN in the perfect crystal": "4 P at 2.22–2.23 Å from the defect's middle, 0.0 μB", "binding_eV": {"r²SCAN": 1.35, "HSE06": 1.37}}}, "charge_levels": {"about": "Transitions between the charges that count, in eV above the perfect crystal's valence edge, so with no shallow, hydrogen-like ones. HSE06 has only the charges that r²SCAN makes stable, or nearly so, in or near its gap, at the core or in the crystal. The core's are given only within the window in which the clean core stays neutral, as judged by the clean array's bands and by opening a bond to trap two carriers.", "r²SCAN": {"crystal's_gap": 1.92, "in_the_perfect_crystal": {"+3/+1": 0.42, "+1/−1": 0.95, "−1/−2": 1.09, "−2/−3": 1.52}, "window": [1.04, 1.38], "at_the_core": "none found", "binding_eV_with_the_Fermi_level_at_the_window's_ends": [1.37, 1.42]}, "HSE06": {"crystal's_gap": 2.28, "in_the_perfect_crystal": {"+3/+1": 0.71, "+1/−2": 1.35, "−2/−3": 1.74}, "window": [1.08, 1.72], "at_the_core": {"+1/−1": 1.29, "−1/−2": 1.4}, "binding_eV_with_the_Fermi_level_at_the_window's_ends": [1.37, 1.44]}}, "by_place": {"about": "r²SCAN's binding at each unlike place that it relaxed, with the charge −3 there and in the perfect crystal.", "columns": ["x from the core's middle (Å)", "y", "the clean site's volume (% over the crystal's)", "nearest atoms", "binding (eV)"], "rows": [[1.8, 0.2, 8.7, "4 P at 2.23–2.44 Å from the defect's middle", 1.35], [-2.2, 0.3, 8.1, "4 P at 2.28–2.41 Å from the defect's middle", 1.29], [1.9, 0.3, -0.5, "4 P at 2.09–2.33 Å from the defect's middle", 0.95], [-0.3, -3.0, 0.4, "4 P at 2.06–2.32 Å from the defect's middle", 0.82], [-8.6, 9.8, 0.1, "4 P at 2.23–2.24 Å from the defect's middle", -0.04, "between the dislocations"]]}, "structures_in_r²SCAN": {"about": "Of the main states. Atoms are given in Å from the middle of the defect, with z along the line, and at the core y normal to {111}. The crystal's nearest neighbours are 2.37 Å apart.", "clean_core": {"period_ang": 7.75, "in_7.75_ang_of_line": {"rings_of_3_4_5_or_7_atoms": {"5": 3}, "atoms_without_their_four_usual_neighbours": {"P bonded to 3 Al and 1 P": 2}}, "shortest_and_longest_bonds_ang": {"Al–P": [2.32, 2.46], "P–P": [2.28, 2.28]}, "least_and_greatest_bond_angle_deg": [90, 125]}, "at_the_core": {"ang_from_the_core's_middle": 0.8, "side": "the extra half-plane's (compressed)", "nearest_atoms": "1 Al + 2 P at 2.06–2.50 Å from the defect's middle", "moment_added_to_the_cell_muB": 0.0, "charge_correction_eV": 0.08, "atoms": ["Al -1.87 0.86 0.07", "P -0.23 0.09 2.13", "P 1.93 0.87 -1.33", "Al -0.02 -2.69 -0.82", "P 3.15 0.24 0.53", "Al 1.92 0.95 2.49", "P 1.15 -3.07 1.10", "P -2.79 0.14 -2.21", "P -1.62 3.23 0.02", "Al -0.09 -2.15 2.92", "P -3.38 0.15 1.66", "P -2.27 -3.04 -0.56", "P 1.89 3.15 -1.56", "Al 3.31 -2.17 0.82", "Al 0.64 4.01 0.31", "Al -2.01 0.97 3.45", "P 1.09 -2.95 -2.84"]}, "in_the_perfect_crystal": {"nearest_atoms": "3 Al + 1 P at 2.11–2.41 Å from the defect's middle", "moment_added_to_the_cell_muB": 0.0, "charge_correction_eV": 0.08, "shape": "An atom of the other element has filled the vacancy, which leaves an antisite and a vacancy of that element.", "atoms": ["Al -0.88 0.62 1.82", "Al 2.04 0.64 0.16", "Al 0.08 -2.15 0.15", "P -1.14 0.80 -1.97", "P -3.21 0.00 1.86", "P -1.07 3.03 1.86", "P 3.23 0.00 -1.84", "P 1.08 -3.05 -1.84", "P 2.16 3.04 0.01", "P -2.15 -3.05 0.01", "P -0.13 0.09 -3.86", "P -1.18 3.06 -2.05", "P -3.28 0.09 -2.05", "P 0.04 -0.03 3.90", "P 1.15 -3.15 2.00", "P 3.36 -0.03 2.00"]}}, "notes_on_the_results": {"doubts": ["At the main charge, a state 0.28 eV lower in r²SCAN was set aside, as the other dislocation's bonds had changed in it.", "In r²SCAN the clean cell would itself take up charge at that Fermi level, so the neutral line isn't the true reference there."]}, "run_times": ["r²SCAN relaxation of the host alone in the dipole's cell, with a search for lower electronic states, in our DFT code (576 atoms): 26 s on one H100.", "a search of a defect's sites and shapes, with the learned potential PET-MAD, 2 runs (576 atoms): 182 to 271 s each on 16 vCPUs (AMD EPYC 9755).", "r²SCAN relaxation of the defect in the dipole's cell, with a search for lower electronic states, in our DFT code, 35 runs (575 atoms): 25 to 184 s each on one H100.", "relaxations with a learned potential, and not DFT, 23 runs (575 atoms): 3 to 10 s each on one shared H100.", "HSE06 single point of the defect in the dipole's cell, with a search for lower electronic states, in our DFT code, 5 runs (575 atoms): 45 to 48 s each on one H100.", "HSE06 single point of the host alone in the dipole's cell, with a search for lower electronic states, in our DFT code (576 atoms): 45 s on one H100.", "r²SCAN relaxation of carriers that the clean core traps, in the dipole's cell, with a search for lower electronic states, in our DFT code, 2 runs (576 atoms): 28 to 35 s each on one H100.", "HSE06 single point of carriers that the clean core traps, in the dipole's cell, with a search for lower electronic states, in our DFT code (576 atoms): 48 s on one H100.", "dielectric-dependent r²SCAN hybrid single point of the defect in the dipole's cell, with a search for lower electronic states, in our DFT code (575 atoms): 67 s on one H100.", "dielectric-dependent r²SCAN hybrid single point of the host alone in the dipole's cell, with a search for lower electronic states, in our DFT code (576 atoms): 65 s on one H100.", "r²SCAN relaxation of the host alone in the perfect supercell, with a search for lower electronic states, in our DFT code (576 atoms): 24 s on one H100.", "r²SCAN relaxation of the defect in the perfect supercell, with a search for lower electronic states, in our DFT code, 19 runs (575 atoms): 30 to 154 s each on one H100.", "HSE06 single point of the defect in the perfect supercell, with a search for lower electronic states, in our DFT code, 6 runs (575 atoms): 44 to 86 s each on one H100.", "HSE06 single point of the host alone in the perfect supercell, with a search for lower electronic states, in our DFT code (576 atoms): 44 s on one H100.", "dielectric-dependent r²SCAN hybrid single point of the defect in the perfect supercell, with a search for lower electronic states, in our DFT code (575 atoms): 66 s on one H100.", "dielectric-dependent r²SCAN hybrid single point of the host alone in the perfect supercell, with a search for lower electronic states, in our DFT code (576 atoms): 68 s on one H100."]}